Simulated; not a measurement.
{"formula": "In4Ti3Br12", "space_group": "Cm", "property": "lattice thermal conductivity", "of": {"temperature_K": 300}, "method": {"name": "the phonons' Boltzmann equation by relaxation times, with three-phonon and isotope scattering but none by spins, and wave-like tunnelling between branches, on forces from r²SCAN+U+rVV10", "program": "The DFT code and phono3py 4.13, with our own scripts for the force constants", "known_error": "In our tests near 300 K, some in PBEsol, crystals that were too anharmonic for this method or had imaginary modes came out at 0.3 to 4 times the measured value."}, "notes": ["The crystal is taken as perfectly ordered, and any mixing of its elements on one kind of site, as in a solid solution, would usually lower the conductivity, and greatly if their masses differ widely.", "The forces are those of the antiferromagnetic state that was calculated, at 0 K. Heat that the spins carry is left out, and so is their scattering of phonons. That scattering would lower the lattice's part, above all where the spins are disordered. In our test at 300 K, MnF₂, MnO and MnTe, and NiO and Fe₂O₃ with a U, came out at 0.7 to 1.4 times their measured conductivities, but Cr₂O₃ at 3.4 times.", "An element's sites are numbered in the order in which the structure lists them.", "Wavevectors q are in the reciprocal axes of the conventional cell.", "The remaining notes are on the crystal's structure and ground state.", "In our tests on five chlorides and bromides, the gap in r²SCAN with a U was up to 1.5 eV too narrow.", "r²SCAN+U+rVV10 can choose the wrong magnetic order, or give one to a crystal that really has none.", "With a U, an order of the d orbitals can distort a crystal far more than it really does."], "caution": "Some of these results are doubtful; see the notes after them.", "structure": {"cell": {"a": 12.755, "b": 7.373, "c": 13.015, "beta": 107.67}, "sites": [["In", "2a", 0, 0, 0], ["In", "2a", 0.1678, 0, 0.592], ["In", "2a", 0.3661, 0, 0.2168], ["In", "2a", 0.5978, 0, 0.8242], ["Ti", "2a", 0.6683, 0, 0.1543], ["Ti", "2a", 0.7545, 0, 0.4025], ["Ti", "2a", 0.8483, 0, 0.6638], ["Br", "2a", 0.0516, 0, 0.7786], ["Br", "2a", 0.4691, 0, 0.0314], ["Br", "2a", 0.6409, 0, 0.5419], ["Br", "2a", 0.8754, 0, 0.2713], ["Br", "4b", 0.128, 0.2511, 0.2809], ["Br", "4b", 0.2121, 0.2516, 0.0292], ["Br", "4b", 0.3056, 0.252, 0.7807], ["Br", "4b", 0.3851, 0.2557, 0.5334]], "relaxed_in": "r²SCAN+U+rVV10 (U = 1.4 eV on Ti)", "starting_structure": "a calculated one from the Materials Cloud three-dimensional crystals database, as copied in the data set Massive Atomic Diversity"}, "values": {"conductivity_W_per_m_K": null}, "ground_state": {"method": "r²SCAN+U+rVV10", "program": "dft", "energy_above_hull_meV_per_atom": 3, "magnetic_order": "antiferromagnetic", "kind_of_order_is_decided_in_this_method": false}, "notes_on_the_results": {"notes": ["Those differ slightly, which adds to the error of any difference between the runs, and can by itself fail a check.", "The conductivity isn't settled, since the fitted force constants give imaginary phonons, among them one of 8i cm⁻¹ at q = (0, 0, 1/2) (in the Brillouin zone of Cm), moving the atoms mostly along a, with 57% of its kinetic energy on Br (15% on Br7 and 14% on Br6) and 37% on In (12% on In3 and 10% on In1), which may be the fit's error or a real instability.", "With the imaginary modes simply left out, phono3py gives 0.23 W/(m K) at 300 K, as a mean over directions, with principal values from 0.18 to 0.32. That is by relaxation times and tunnelling, and without four-phonon scattering. It may be far off, and counts as no value. In our test in DFT, five real crystals with modes of up to 110i cm⁻¹ came out at 0.3 to 1.9 times their measured conductivities.", "Its harmonic spectrum, by frozen waves, leaves it unsettled whether any mode is imaginary. The lowest came out at 6i cm⁻¹ at Γ.", "The remaining notes are on the crystal's structure and ground state.", "The crystal's relaxation began in space group R-3m with 19 atoms in the primitive cell, and didn't keep that symmetry.", "The magnetic order is undecided, since the lowest states are too close to rank with confidence.", "The gap depends on the order: in r²SCAN+U+rVV10 and on the same k-points, another state, with a net moment of 2.0 μB per formula unit, has a gap that is 0.12 eV narrower."]}, "run_times": {"this_property": ["Drawing of randomly displaced supercells: 4 s on 4 vCPUs (AMD EPYC).", "r²SCAN+U+rVV10 single point, with its SCF unconverged (190 atoms, 1 k-point, spin-polarised): 55 min on 16 vCPUs (AMD EPYC).", "r²SCAN+U+rVV10 single point, with its SCF unconverged, 6 runs (spin-polarised): from 24 min (114 atoms, 4 k-points) to 3.0 h (190 atoms, 4 k-points) on 32 vCPUs, summing to 6.6 h.", "r²SCAN+U+rVV10 single point, 5 runs (spin-polarised): from 63 min (190 atoms, 1 k-point) to 5.8 h (190 atoms, 2 k-points) on 32 vCPUs, summing to 13 h.", "r²SCAN+U+rVV10 single point, 58 runs (spin-polarised): from 4.0 min (114 atoms, 4 k-points) to 42 min (190 atoms, 4 k-points) on 16 vCPUs, summing to 13 h.", "r²SCAN+U+rVV10 single point, 9 runs (190 atoms, spin-polarised): from 7.4 min (2 k-points) to 25 min (4 k-points) on 32 vCPUs (AMD EPYC), summing to 2.6 h.", "r²SCAN+U+rVV10 single point, out of memory, 2 runs (190 atoms, spin-polarised): 19 s (4 k-points) and 7.0 min (2×2×2 k-mesh) on 32 vCPUs.", "PBEsol+U single point, 4 runs (38 atoms, 12 k-points, spin-polarised): 24 to 55 s each on 16 vCPUs (AMD EPYC), summing to 2.9 min.", "PBEsol+U search for the lowest filling of the orbitals, 2 runs (38 atoms, 2 k-points, spin-polarised, light settings): 12 to 13 min each on 4 vCPUs (AMD EPYC).", "PBEsol+U relaxation, 3 runs (38 atoms, spin-polarised): from 35 s (12 k-points, 2 steps) to 3.9 min (12 k-points, 14 steps) on 16 vCPUs (AMD EPYC), summing to 6.9 min.", "PBEsol+U single point with band energies, 3 runs (38 atoms, 36 k-points, spin-polarised): from 85 s (bands at 17 k-points) to 3.8 min (bands at 78 k-points) on 16 vCPUs (AMD EPYC), summing to 7.9 min.", "PBEsol+U DFPT permittivity and Born charges with their ground state (38 atoms, 18 k-points, 32-point k-mesh for the field's response in a reduced basis, spin-polarised): 16 min on 32 vCPUs (AMD EPYC).", "phono3py, harmonic phonons, after a fit of force constants to given forces (19 atoms, 350 q-points): 5.9 min on 16 vCPUs (AMD EPYC).", "phono3py, phonon Boltzmann transport by relaxation times with three-phonon scattering, after a fit of force constants to given forces (19 atoms, 350 q-points): 7.5 min on 16 vCPUs (AMD EPYC).", "Together these used 963 vCPU-hours."]}}